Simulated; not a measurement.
{"formula": "Sc3In3UTe8", "space_group": "R-3m", "property": "electric field gradients and quadrupole couplings", "method": {"name": "r²SCAN+rVV10", "program": "dft", "known_error": "In our tests on 74 crystals, none a known magnet or with a U, 83 quadrupole couplings lay typically 10% from the measured ones, but small ones can be far off, and in four salts with nearly degenerate d orbitals Fe's Mössbauer splittings were mostly 1.6 to 3 times too large."}, "notes": ["The gradients are for atoms at rest. Vzz is the tensor's principal value of largest size. A coupling is the size of eQVzz/h, for the isotope's tabulated quadrupole moment Q (Stone, IAEA, INDC(NDS)-0833, 2021). A site's number counts its element's sites in the structure's order.", "Spin–orbit coupling is left out, which can move the gradients at and beside In, U and Te. In our tests it moved some heavy elements' by next to nothing, and Bi's in Bi₂Se₃ by over half.", "The remaining notes are on the crystal's structure and ground state.", "A partly filled 5f shell has several states in r²SCAN, and a calculation can end in one that is up to 0.1 eV per atom above the lowest, with another gap and another ranking of the magnetic orders. In our tests, r²SCAN's volumes for metals with moments on uranium ran from 4% too small to 7% too large.", "DFT can miss strong correlation in the 5f bands of uranium, so the real states at the Fermi level may be quite different.", "r²SCAN+rVV10 can give a metal moments that are too large, or that the real one lacks, and can choose the wrong order."], "caution": "Some of these results are doubtful; see the notes after them.", "values": {"sites": {"Sc": {"Vzz_1e21_V_per_m2": -0.55, "asymmetry": 0.51, "isotope": "45Sc", "quadrupole_coupling_size_MHz": 2.92, "highest_NQR_line_MHz": 0.609}, "In": {"Vzz_1e21_V_per_m2": -0.95, "asymmetry": 0.77, "isotope": "115In", "quadrupole_coupling_size_MHz": 17.8, "highest_NQR_line_MHz": 2.82}, "U": {"Vzz_1e21_V_per_m2": null}, "Te1": {"Vzz_1e21_V_per_m2": 10.2, "asymmetry": 0.03}, "Te2": {"Vzz_1e21_V_per_m2": -15.5, "asymmetry": 0.49}}}, "structure": {"cell": {"a": 8.438, "c": 23.307}, "sites": [["Sc", "9d", 0.5, 0, 0.5], ["In", "9e", 0.5, 0, 0], ["U", "3b", 0, 0, 0.5], ["Te", "6c", 0, 0, 0.2381], ["Te", "18h", 0.1588, 0.8412, 0.0921]], "relaxed_in": "r²SCAN+rVV10", "starting_structure": "a calculated one from the Alexandria database"}, "ground_state": {"method": "r²SCAN+rVV10", "program": "dft", "energy_above_hull_meV_per_atom": 54, "magnetic_order": "ferromagnetic", "kind_of_order_is_decided_in_this_method": false}, "notes_on_the_results": {"notes": ["In 10²¹ V/m², Vzz comes out as −7.13 (asymmetry 0.17) at U. That isn't given as a value, since the f shell may be partly filled, and this calculation can't be relied on for which of its orbitals are filled.", "By Löwdin's projections, In's p orbital along the axis of Vzz holds 0.42 electrons, and the two across it 0.38 each on average. These counts move charge from anions to cations, so they compare only between sites with like neighbours, and to about 0.03 electron. In our tests an imbalance of under 0.2 electron followed the gradient poorly.", "At Sc, Te1 and Te2, a coarser mesh of k-points may change the gradient by up to a quarter, or by 0.04 × 10²¹ V/m² where it is small.", "The gradients are those of the magnetic state, whose order, uneven filling of the orbitals or slight distortion can give a site a gradient or an asymmetry that the structure's symmetry forbids. Where it makes a site's atoms differ, the largest is given. Vzz runs from −0.55 to −0.50 at Sc and from −15.5 to −14.2 at Te2. An NQR line leaves out the hyperfine field of that order, which would split it.", "The remaining notes are on the crystal's structure and ground state.", "The ground state's moments on uranium are the spins alone, without the orbital moments that spin–orbit coupling brings. The real moments on uranium, and their order, may be quite different, and in many such metals they vanish.", "The magnetic order is undecided, since the states that were compared may fill their orbitals differently."]}, "run_times": {"this_property": ["r²SCAN+rVV10 single point with electric field gradients, with its SCF unconverged (15 atoms, 400 k-points, spin-polarised): 23 min on 16 vCPUs (Intel Xeon).", "r²SCAN+rVV10 single point with electric field gradients, 2 runs (15 atoms, spin-polarised): 11 min (192 k-points) and 15 min (400 k-points) on 32 vCPUs (Intel Xeon).", "r²SCAN+rVV10 single point (15 atoms, 192 k-points, spin-polarised): 12 min on 32 vCPUs (Intel Xeon).", "Together these used 27 vCPU-hours."]}}